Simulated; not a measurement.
{"formula": "NaNbAs2O7", "space_group": "P1", "property": "effective masses", "method": {"name": "r²SCAN without spin–orbit coupling or phonons, as the bare bands' conductivity masses, averaged over each edge's carriers at 300 K", "program": "The DFT code and BoltzTraP2 26.3.1"}, "notes": ["A carrier's mass is the harmonic mean over directions.", "The distance to the next band is the least at one k-point, among the states within 0.1 eV of the edge.", "Coordinates of k are in the reciprocal axes of the conventional cell.", "The remaining notes are on the crystal's structure and ground state.", "In a wide-gap oxide of Ti, V, Nb, Ta, Mo or W, the gap in r²SCAN is typically 0 to 15% below the measured edge of absorption, by our tests."], "caution": "Some of these results are doubtful; see the notes after them.", "values": {"electron_mass_mₑ": 4.4, "electron_masses_by_direction_mₑ": {"at 12° from [110]": 2.3, "at 10° from [1−10]": 5.8, "at 5° from the normal to the ab plane": 15}, "electron_density_of_states_mass_mₑ": 5.8, "effective_density_of_conduction_states_at_300_K_per_cm3": 3.5e+20, "conduction_bottom_at": "zone-boundary point k = (0.5, 0, 0)", "distance_to_the_next_conduction_band_eV": 0.93, "hole_mass_mₑ": 4.1, "hole_masses_by_direction_mₑ": {"at 10° from [101]": 2.1, "at 13° from [110]": 5.9, "at 14° from [1−1−1]": 11}, "hole_density_of_states_mass_mₑ": 8.2, "effective_density_of_valence_states_at_300_K_per_cm3": 5.8e+20, "valence_top_at": "near k = (0.26, 0.39, −0.33)", "distance_to_the_next_valence_band_eV": 0.52}, "structure": {"cell": {"a": 5.2, "b": 5.15, "c": 6.555, "alpha": 103.32, "beta": 112.65, "gamma": 98.33}, "sites": [["Na", "1a", 0, 0, 0], ["Nb", "1a", 1.0123, 0.3228, 0.6015], ["As", "1a", 0.392, 0.8164, 0.4713], ["As", "1a", 0.5946, 0.5077, 0.1095], ["O", "1a", 0.1791, 0.0215, 0.3913], ["O", "1a", 0.3209, 0.6509, 0.6432], ["O", "1a", 0.3283, 0.2465, 0.8636], ["O", "1a", 0.324, 0.5571, 0.2241], ["O", "1a", 0.7627, 0.3022, 0.2761], ["O", "1a", 0.7473, -0.0259, 0.5898], ["O", "1a", 0.8919, 0.5364, 0.7695]], "relaxed_in": "r²SCAN", "starting_structure": "a calculated one from the Alexandria database"}, "ground_state": {"method": "r²SCAN", "program": "dft", "energy_above_hull_meV_per_atom": 29, "magnetic_order": "none"}, "notes_on_the_results": {"notes": ["The remaining notes are on the crystal's structure and ground state.", "The crystal's relaxation moved far from the starting structure."], "on_the_method": {"known_error": "We have no test on bands as narrow as its electrons' and holes', whose masses depend strongly on the functional, and whose real carriers often hop as small polarons."}}, "run_times": {"this_property": ["r²SCAN single point with band energies, 5 runs (11 atoms, 72 k-points): from 14 s (bands at 196 k-points) to 21 s (bands at 320 k-points) on 16 vCPUs (Intel Xeon), summing to 86 s.", "r²SCAN single point with band energies (11 atoms, 72 k-points, bands at 1 k-point): 19 s on 4 vCPUs (Intel Xeon).", "BoltzTraP2, band interpolation and Boltzmann transport (11 atoms, 2 bands, 656 irreducible k-points): 18 s on 4 vCPUs (Intel Xeon).", "Together these used 25 vCPU-minutes."]}}